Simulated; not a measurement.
{"formula": "Mg2In2Bi", "space_group": "P4/mbm", "property": "relaxed structure and formation energy", "method": {"name": "r²SCAN+rVV10", "program": "dft"}, "notes": ["A learned potential took the relaxation's first steps, and DFT finished it. No distortion of lower symmetry was looked for, except any that an order of spins or orbitals brings, so the crystal may be unstable against one.", "The values with spin–orbit coupling rest on a further run, with no atom moved. All the others leave it out.", "The hull is built from a list of measured and predicted phases of these elements, in the same method. Most of those were relaxed by a learned potential and then loosely by DFT, which in a few left the potential's cell as it was.", "Without spin–orbit coupling, which lowers free atoms of Tl, Pb, Bi and Po, the cohesive energy is too high.", "The states at the Fermi level are averaged over about 0.1 eV.", "The formation energy is relative to hcp Mg, fcc In and rhombohedral Bi.", "Our list of phases has no other structure of this formula, so none was compared."], "values": {"formation_energy_eV_per_atom": -0.044, "energy_above_hull_meV_per_atom": 144, "cohesive_energy_eV_per_atom": 2.34, "band_gap_eV": 0.0, "states_at_fermi_level_per_eV_per_atom": 0.37, "unenhanced_sommerfeld_coefficient_mJ_per_K2_per_mol_of_atoms": 0.87, "density_g_per_cm3": 6.51, "volume_Å3_per_atom": 24.84, "magnetic_order": "none", "formation_energy_with_spin_orbit_eV_per_atom": -0.046, "band_gap_with_spin_orbit_eV": 0.0, "states_at_fermi_level_with_spin_orbit_per_eV_per_atom": 0.33, "dimensions_of_bonding": 3, "is_polar": false, "nearest_neighbours_Å": {"Mg–In": 2.96, "Bi–Bi": 3.24}, "neighbours": {"Mg": "6 In (2 at 2.96 and 4 at 3.12 Å), 2 Mg at 3.24 Å and 4 Bi at 3.61 Å", "In": "6 Mg (2 at 2.96 and 4 at 3.12 Å), 3 In (1 at 3.05 and 2 at 3.24 Å) and 2 Bi at 3.47 Å", "Bi": "2 Bi at 3.24 Å, 4 In at 3.47 Å and 8 Mg at 3.61 Å"}, "lowest_mixture_of_other_formulas": [{"formula": "Mg3Bi2", "space_group": "P-3m1", "share_of_atoms": 0.5, "formation_energy_eV_per_atom": -0.31, "structure_is_from": "the Materials Project"}, {"formula": "Mg2In5", "space_group": "P4/mbm", "share_of_atoms": 0.318, "formation_energy_eV_per_atom": -0.093, "structure_is_by_analogy": true}, {"formula": "MgIn19", "space_group": "P4/mmm", "share_of_atoms": 0.182, "formation_energy_eV_per_atom": -0.017, "structure_is_by_analogy": true}], "energy_above_that_mixture_meV_per_atom": 144}, "structure": {"cell": {"a": 8.751, "c": 3.244}, "sites": [["Mg", "4g", 0.1766, 0.6766, 0], ["In", "4h", 0.3768, 0.8768, 0.5], ["Bi", "2b", 0, 0, 0.5]], "relaxed_in": "r²SCAN+rVV10", "before_relaxation": {"source": "a calculated one from the Alexandria database", "space_group": "P4/mbm", "cell": {"a": 8.878, "c": 3.278}, "sites": [["Mg", "4g", 0.1737, 0.6737, 0], ["In", "4h", 0.3745, 0.8745, 0.5], ["Bi", "2b", 0, 0, 0.5]]}}, "notes_on_the_results": {"notes": ["No lower state came from starting with parallel or opposed spins."], "on_the_method": {"known_error": "On compounds with a large volume per atom in our tests, it missed measured formation enthalpies by 0.06 eV per atom and volumes by 1.7% on average. Its competing phases and elements may have used any of our builds. Put on one zero, their energies agreed within 0.13 meV per atom in nine of ten, but about one magnetic run in fifty ended in another state."}}, "run_times": {"relaxation_and_ground_state": ["The learned potential PET-MAD, first guess at the structure, which DFT may not use (10 atoms): 18 s on 4 vCPUs (AMD EPYC).", "r²SCAN+rVV10 single point, 7 runs (10 atoms): from 12 s (126 k-points, light settings) to 24 s (126 k-points, spin-polarised, light settings) on 4 vCPUs (Intel Xeon), summing to 2.2 min.", "r²SCAN+rVV10 single point, 3 runs (20 atoms, spin-polarised, light settings): from 11 s to 14 s (both of those: 72 k-points) on 16 vCPUs (Intel Xeon), summing to 37 s.", "r²SCAN+rVV10 relaxation, 2 runs (10 atoms): 11 s (144 k-points, 7 steps) and 25 s (352 k-points, 5 steps) on 16 vCPUs (Intel Xeon).", "r²SCAN+rVV10 single point with band energies (10 atoms, 192 k-points, bands at 118 k-points): 7 s on 16 vCPUs (Intel Xeon).", "r²SCAN+rVV10 single point with density of states (10 atoms, 108 k-points, 864-point k-mesh for the density of states): 13 s on 16 vCPUs (Intel Xeon).", "r²SCAN+rVV10+SOC single point with density of states (10 atoms, 108 k-points, 864-point k-mesh for the density of states): 29 s on 16 vCPUs (Intel Xeon).", "Together these used 43 vCPU-minutes."]}}